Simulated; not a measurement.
{"property": "the formation energy and dipole of a step, from a vicinal face", "crystal": "fcc Rh", "terrace": "(111)", "step": "the A step (close-packed, with a square microfacet)", "vicinal_face": "(557)", "PBEsol_sizes_ang": {"terraces' width": 13.1, "step's period": 2.67, "step's height": 2.18}, "series": ["The A step (close-packed, with a square microfacet) on Rh(111), by the terraces' width", "The A step (close-packed, with a square microfacet) between (111) terraces, on the (557) faces of fcc crystals, by the crystal"], "method": "Plane-wave PAW DFT in VASP 6.6.1, in r²SCAN+rVV10, PBEsol, RPBE and LDA, with the dataset Rh (made for PBE), a cutoff of 400 eV and 0.3 eV of first-order Methfessel–Paxton smearing, from which the energies are extrapolated to none. In rVV10, b is 11.95. PBEsol relaxed the atoms, keeping their symmetry, until no force passed 0.009 eV/Å, with rough real-space projectors and 24 k-points in the whole zone. Each method's energy is a single point on that structure, stretched to the method's own bulk lattice, on 125 k-points in PBEsol and as dense a mesh in the others. Each slab's energy includes a small correction for the truncation of its Ewald sum. The runs have no spin. There is no spin–orbit, zero-point or thermal term. No reconstruction was tried, though some real faces and edges have one.", "definitions": "A vicinal face is a regular staircase of terraces and steps, each one layer high. The step's energy is the face's energy less that of its terraces, for each period or length of step, so it includes the steps' interaction at this spacing. The terraces' part is read from a straight line through the energies of relaxed flat slabs of 4 to 12 layers, whose single points have 1764 k-points, at as many Rh atoms for the area projected on the terrace. That fit, and the mean that gives the terrace's work function, weight the thicker slabs more. The dipole is the fall in the work function from the flat terrace's, times the face's area for each period of step and the vacuum's permittivity, and is positive with its positive end outward. Each slab was cut from the bulk crystal with a centre of inversion, so that its two faces are alike, and no atom is held. Lengths are in Å, and atoms are listed from the outermost in. Neighbours are those within 3.20 Å as cut. An atom's move and the mean change in its distances to them are from the slab as cut. Its d centre is the mean energy of its filled d states, relative to the Fermi level.", "known_errors": "This method missed our check against 13 measured step energies, some of which are free energies at high temperature. r²SCAN+rVV10's median error was 17% (PBEsol 11%, LDA 14%, RPBE 41%), within our mark of 20%, but only 61% of clearly different pairs came in the right order, where we asked for 80%. Its eight values on Cu, Ag, Pt and Pb were all within 20%, and two on TiN(100) within 31%. On Nb(110) it was five times the measured value, whose surface probably held oxygen. Its dipoles were 28% under the measured one on Cu(111), and 76% under on Pt(111). In PBEsol tests, steps' energies on Cu(111), Cu(100), Ru(0001), Mo(110) and Ir(111) stayed within ±1.5% in slabs 16 to 24 Å thick. Al's were up to 17% higher at 18 Å than at 24 Å with a denser k-mesh and wider smearing, and their dipoles were up to 3.5 times as large, or of the other sign. From 24 to 36 Å, four of Al's then stayed within ±3%, though their dipoles still moved by 10 to 28%. One on Ir(110) varied by ±9% from 18 to 30 Å, one on Pb(100) by ±10% from 18 to 24 Å, and one on Pb(111) by ±13% from 18 to 36 Å. On wide terraces of Cu and Ag, a k-mesh 1.7 times as dense each way moved them by 1 to 3%. Relaxing in each method moved those on Cu, Ru, Mo and TiN(100) by at most 0.5%. None of 13 steps found a lower structure when shaken in a cell twice as long.", "step_energy_meV_per_period": {"r²SCAN+rVV10": 566, "PBEsol": 567, "RPBE": 447, "LDA": 597}, "step_energy_meV_per_ang": {"r²SCAN+rVV10": 210.8, "PBEsol": 212.3, "RPBE": 164.2, "LDA": 224.7}, "agreement": "The methods agree on its sign, and their range is 28% of their mean.", "changes_in_PBEsol's_energy_per_period_in_numerical_checks": {"a slab about 13 Å thick in place of 18": "-13 meV (2%)", "a k-mesh about 1.25 times as coarse each way": "-1 meV (0%)", "the two flat slabs of the nearest thicknesses in place of the line through all": "-5 meV (1%)"}, "trial_with_spin": "In r²SCAN+rVV10, on the relaxation's k-mesh and begun with 1 μB on each transition-metal atom, the thinner slab kept up to 0.44 μB on an atom, and changed in energy by -7 meV for each period of step, with its terrace and all that lies beneath.", "vicinal_face's_surface_energy_J_per_m2": {"r²SCAN+rVV10": 2.832, "PBEsol": 2.668, "RPBE": 1.987, "LDA": 2.86}, "vicinal_face's_work_function_eV": {"r²SCAN+rVV10": 5.06, "PBEsol": 5.12, "RPBE": 4.81, "LDA": 5.39}, "step_dipole_debye_per_period": {"r²SCAN+rVV10": 0.157, "PBEsol": 0.151, "RPBE": 0.143, "LDA": 0.145}, "change_in_PBEsol's_dipole_on_the_thinner_slab": "+0.010 debye (7%)", "in_PBEsol": {"missing_neighbours_per_period_beyond_the_terraces'": 2.0, "estimate_from_the_terrace's_energy_and_square_roots_of_neighbour_counts_meV_per_period": 703, "fall_in_the_step's_energy_by_relaxation_meV_per_period": 67, "slab": {"face": "(557)", "atoms": {"Rh": 47}, "thickness_in_the_terrace's_layers": 8.3, "cell_ang": [[2.669, 0.0, 0.0], [1.334, 13.276, 0.0], [0.0, 0.0, 29.4]], "upper_face's_atoms_that_lack_neighbours": ["Rh at 2.67 12.53 23.30; 7 neighbours; moved by +0.00 -0.07 -0.12; bonds -1.8%; d centre -2.30 eV", "Rh at 1.33 10.31 22.97; 9 neighbours; moved by +0.00 -0.01 -0.08; bonds -1.0%; d centre -2.62 eV", "Rh at 2.67 8.06 22.61; 9 neighbours; moved by +0.00 +0.01 -0.06; bonds -0.6%; d centre -2.57 eV", "Rh at 1.33 5.77 22.24; 9 neighbours; moved by +0.00 +0.01 -0.05; bonds -0.4%; d centre -2.54 eV", "Rh at 2.67 3.50 21.86; 9 neighbours; moved by +0.00 +0.01 -0.05; bonds -0.7%; d centre -2.60 eV", "Rh at 1.33 1.23 21.57; 10 neighbours; moved by +0.00 +0.02 +0.04; bonds +0.0%; d centre -2.68 eV"]}}, "terrace's_surface_energy_J_per_m2": {"r²SCAN+rVV10": 2.615, "PBEsol": 2.445, "RPBE": 1.817, "LDA": 2.623}, "terrace's_work_function_eV": {"r²SCAN+rVV10": 5.23, "PBEsol": 5.29, "RPBE": 4.96, "LDA": 5.54}, "bulk_lattices_ang": {"r²SCAN+rVV10": {"a": 3.795}, "PBEsol": {"a": 3.774}, "RPBE": {"a": 3.848}, "LDA": {"a": 3.754}}, "doubts": ["Some of these results are doubtful; see the notes after them."], "notes_on_the_results": {"doubts": ["In r²SCAN+rVV10, spin lowers the thinner slab by 7 meV for each period of step, so that method's values, which are without spin, aren't of its lowest state. The other methods weren't tried with spin."]}, "run_times": ["r²SCAN+rVV10 fit of a bulk lattice, in VASP (1 atoms): 94 s on 16 vCPUs (AMD EPYC).", "PBEsol fit of a bulk lattice, in VASP (1 atoms): 28 s on 16 vCPUs (Intel Xeon).", "RPBE fit of a bulk lattice, in VASP (1 atoms): 28 s on 16 vCPUs (AMD EPYC).", "LDA fit of a bulk lattice, in VASP (1 atoms): 46 s on 16 vCPUs (AMD EPYC).", "PBEsol relaxation of a slab, in VASP, 2 runs (34 to 47 atoms): 516 to 589 s each on 32 vCPUs (AMD EPYC, Intel Xeon).", "r²SCAN+rVV10 single point of a slab, in VASP, 3 runs (34 to 47 atoms): 384 to 2,650 s each on 32 vCPUs (AMD EPYC, Intel Xeon).", "PBEsol relaxation of a slab, in VASP, 9 runs (4 to 12 atoms): 37 to 351 s each on 16 vCPUs (AMD EPYC).", "r²SCAN+rVV10 single point of a slab, in VASP, 10 runs (4 to 12 atoms): 109 to 976 s each on 16 vCPUs (AMD EPYC, Intel Xeon).", "PBEsol single point of a slab, in VASP, 3 runs (34 to 47 atoms): 867 to 1,202 s each on 32 vCPUs (AMD EPYC, Intel Xeon).", "PBEsol single point of a slab, in VASP, 9 runs (4 to 12 atoms): 33 to 342 s each on 16 vCPUs (AMD EPYC).", "RPBE single point of a slab, in VASP (47 atoms): 1,759 s on 32 vCPUs (AMD EPYC).", "RPBE single point of a slab, in VASP, 9 runs (4 to 12 atoms): 57 to 379 s each on 16 vCPUs (AMD EPYC, Intel Xeon).", "LDA single point of a slab, in VASP (47 atoms): 1,721 s on 32 vCPUs (AMD EPYC).", "LDA single point of a slab, in VASP, 9 runs (4 to 12 atoms): 38 to 440 s each on 16 vCPUs (AMD EPYC)."]}